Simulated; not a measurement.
{"material": "amorphous SiO₂/largely crystalline HfO₂ with an oxide layer of 50% La and 50% Sr", "family": "dipole layers between amorphous silica and largely crystalline hafnia", "design": {"dopant": "La", "codopant": "Sr", "share": 50}, "added_cations_1e14_per_cm2": {"La": 3.63, "Sr": 3.63}, "method": "Learned potentials made this structure. NEP89 quenched the two films, and PET-MAD relaxed them, and then, with every mass set to 25 u, melted the middle of the stack at 5000 K, held it at 3200 K for 4.5 ps, cooled it to 1400 K in 9 ps and then to 100 K, and relaxed it. r²SCAN at 500 eV (PAW, Γ point, dipole correction) then relaxed it for up to 12 steps, towards 0.12 eV/Å. Atoms tagged 0 stayed where the potentials put them, and those tagged 2 moved as one body. The undoped stacks' and crystalline oxides' values were calculated beforehand in the DFT code, with the same PAW files. A threshold shift is the vacuum step of a blank, which is the same stack with a layer of HfO₂, less this stack's.", "check_against_measurements": "This method missed its check: for six elements, differences between mean shifts were 0.32 V off, where 0.25 was allowed and predicting no change gives 0.44. That supports a large change's direction, and not its size. The other quantities are unchecked. Measured with Sr alone, in other stacks: the most negative of five caps of unknown dose (Kirsch et al., Applied Physics Letters, 2008), whose shifts were 0.25 to 0.6 V in size (Sivasubramani et al., VLSI Symposium 2007).", "limits": "There is no silicon channel, gate metal or fixed charge, and the layer was put at the interface by hand. The potentials have no explicit long-range electrostatics. PET-MAD's energies favour large dipoles more than r²SCAN's do, so it probably exaggerates differences between layers. The slab's free faces can set its gap. The melt's height is fixed by an assumed volume for each oxide, which the added thickness mostly repeats.", "note": "This is one small glass. Its step scatters from glass to glass by 0.6 to 1.2 V, depending on the layer, so only the mean of many is a prediction. A state's shares are as the DFT code divides it among the atoms, and another division would give other shares.", "zero_of_the_shifts": "The blank only adds HfO₂ to HfO₂, which should shift nothing, yet its vacuum step lies 0.26 ± 0.05 V from that of the stack with no layer, for an unknown cause. So the zero of these shifts is unsure by about that much, and those from the blank were mostly more negative than the measured ones.", "threshold_shift_of_all_cells_V": {"mean": -0.976, "standard_error": 0.083, "cells": 127, "mean_from_the_stack_with_no_layer": -0.716}, "r2SCAN": {"vacuum_step_hafnia_less_silica_eV": -0.52, "slab_gap_eV": 4.311, "highest_filled_state_shares": {"O": 0.94, "Si": 0.02, "Hf": 0.0, "Sr": 0.01, "La": 0.03}, "lowest_empty_state_shares": {"O": 0.6, "Si": 0.09, "Hf": 0.09, "Sr": 0.08, "La": 0.14}, "threshold_shift_V": -1.182, "largest_force_left_eV_per_angstrom": 0.397, "dopants": {"La": {"effective_coordination_number": 4.57, "oxygen_bond_angstrom": 2.373, "share_of_its_oxygens_on_Si": 0.71, "share_of_its_oxygens_on_Hf": 0.24}, "Sr": {"effective_coordination_number": 4.97, "oxygen_bond_angstrom": 2.547, "share_of_its_oxygens_on_Si": 0.57, "share_of_its_oxygens_on_Hf": 0.48}}, "Si_O_Si_bridges": 41, "oxygens_on_one_Si": 14, "O_O_bonds": 0}, "structure_from_the_learned_potentials": {"cell_angstrom": [10.5, 10.5, 29.0], "elements": "O O O O O Si Si Si Si O Si Si O O O O O O O O Si Si O O Si Si O O O O Si O O Si Si O O Si O O Si Si Si Si O Si O O O O O O Si Si O O O Si O O O O O Si O O O O O Si O O Hf O Hf Hf Hf Hf O O O O O O O O O O O Hf O O O O O O O O O O O O O O Hf Hf Hf O O O O O Hf Hf Hf O O O O O Hf Hf Hf Hf Hf Hf O Hf O Hf Hf O O O O O Hf Hf O O Hf O O O Sr O La Sr O La La La O O O O O O O Sr O Sr", "tags": "011010011110010011100101011000111100001111111011100001110000000000111001221111211121211221222121121212211212212121211212122122221122111121222112111111111111111111", "positions_angstrom": [[1.5, 6.109, 8.482], [8.013, 1.034, 11.954], [0.585, 3.076, 16.405], [9.453, 1.032, 5.155], [0.145, 1.57, 14.385], [4.208, 8.184, 6.16], [9.647, 2.476, 5.95], [9.318, 4.828, 10.94], [1.235, 1.741, 15.601], [3.186, 9.04, 9.812], [6.979, 4.264, 9.405], [3.072, 6.487, 8.348], [7.533, 4.379, 7.851], [9.472, 3.156, 10.831], [8.498, 3.562, 5.536], [2.8, 2.696, 7.474], [2.235, 1.558, 9.748], [1.571, 10.226, 11.427], [4.404, 8.238, 14.088], [9.347, 2.106, 7.513], [7.524, 4.675, 6.265], [8.382, 1.937, 10.612], [7.769, 8.031, 7.593], [2.551, 2.066, 12.306], [6.704, 9.218, 7.623], [0.201, 6.947, 8.853], [6.693, 6.879, 13.94], [3.265, 4.152, 5.39], [8.193, 6.123, 5.88], [9.105, 8.671, 5.353], [2.679, 0.958, 11.205], [5.388, 7.136, 11.666], [9.063, 0.769, 9.678], [4.793, 5.842, 10.848], [9.963, 10.041, 5.666], [0.976, 9.902, 5.147], [5.645, 8.907, 6.438], [2.952, 1.328, 8.338], [4.244, 0.353, 11.081], [1.755, 7.699, 11.922], [5.63, 7.904, 13.134], [1.834, 8.714, 10.723], [7.015, 0.34, 13.174], [6.46, 5.687, 15.123], [10.043, 5.813, 9.827], [2.338, 2.895, 5.917], [6.516, 9.314, 12.786], [3.547, 6.42, 9.917], [5.578, 5.0, 9.664], [3.351, 7.867, 7.513], [0.69, 3.065, 5.785], [9.98, 10.101, 7.288], [4.397, 5.188, 6.028], [4.516, 10.001, 9.666], [5.824, 9.202, 9.08], [9.898, 5.245, 12.346], [5.934, 4.643, 5.825], [2.359, 10.478, 5.762], [3.961, 5.355, 7.596], [3.424, 9.337, 5.34], [2.252, 0.192, 7.394], [2.692, 1.472, 5.167], [4.458, 0.77, 8.602], [8.807, 7.499, 6.486], [10.143, 7.243, 7.35], [4.354, 6.725, 5.413], [0.625, 8.315, 9.635], [7.109, 2.676, 9.873], [7.794, 5.086, 10.542], [9.003, 0.622, 8.07], [7.481, 0.161, 7.64], [6.243, 6.694, 16.418], [3.987, 5.004, 23.424], [5.137, 3.254, 23.849], [8.33, 8.535, 19.662], [5.606, 3.244, 18.633], [0.432, 6.79, 18.308], [0.443, 10.33, 18.361], [10.387, 3.263, 23.853], [6.882, 6.807, 20.081], [1.114, 6.64, 16.386], [4.149, 3.285, 20.027], [2.695, 3.261, 23.8], [7.875, 4.87, 15.184], [5.458, 5.005, 22.035], [1.154, 0.2, 16.273], [1.608, 3.293, 20.22], [5.457, 8.506, 22.033], [10.384, 10.262, 23.848], [5.563, 10.3, 18.623], [7.942, 10.261, 23.799], [7.984, 8.51, 21.841], [5.458, 1.508, 22.03], [6.91, 1.544, 18.092], [2.693, 10.258, 23.796], [9.415, 10.269, 19.831], [5.148, 4.725, 14.97], [2.737, 1.513, 21.841], [1.742, 4.894, 18.242], [2.735, 8.512, 21.836], [8.092, 0.15, 14.4], [5.134, 10.257, 23.846], [5.132, 6.755, 23.848], [9.721, 5.036, 18.118], [5.7, 6.722, 18.382], [1.323, 10.263, 22.323], [3.007, 1.525, 19.777], [7.986, 5.009, 21.844], [10.383, 6.759, 23.849], [1.705, 8.606, 18.182], [7.941, 6.763, 23.799], [4.163, 6.781, 19.806], [6.576, 3.257, 22.324], [8.269, 1.504, 19.665], [1.326, 3.263, 22.325], [1.606, 10.251, 20.142], [9.412, 6.826, 19.856], [7.987, 1.512, 21.842], [6.861, 10.321, 20.176], [7.944, 3.26, 23.8], [3.041, 5.031, 19.752], [3.985, 8.506, 23.422], [9.236, 8.51, 23.427], [8.34, 5.065, 19.703], [6.572, 6.757, 22.324], [9.239, 5.009, 23.428], [2.691, 6.762, 23.792], [3.99, 1.507, 23.424], [4.41, 4.936, 18.06], [0.357, 3.261, 18.515], [6.574, 10.258, 22.323], [0.207, 8.512, 22.037], [6.831, 3.149, 20.209], [9.601, 1.534, 18.021], [1.63, 6.77, 20.086], [6.897, 4.894, 18.322], [9.239, 1.512, 23.428], [3.016, 8.511, 19.704], [0.209, 1.516, 22.037], [2.736, 5.007, 21.839], [1.321, 6.761, 22.32], [9.35, 3.254, 19.928], [4.148, 10.241, 20.038], [0.207, 5.011, 22.035], [7.9, 8.568, 15.856], [1.633, 1.578, 18.372], [2.708, 4.685, 16.037], [2.745, 8.644, 15.872], [6.934, 8.682, 18.172], [10.153, 5.981, 14.553], [4.3, 2.978, 13.46], [10.227, 10.119, 13.312], [4.409, 8.636, 18.007], [5.942, 1.44, 13.57], [4.219, 4.761, 11.884], [1.733, 5.086, 14.125], [9.665, 8.525, 17.927], [9.896, 8.295, 14.426], [2.742, 2.27, 15.258], [1.84, 5.328, 11.755], [4.431, 1.512, 18.206], [8.596, 2.424, 15.714]]}, "structure_after_r2SCAN": {"cell_angstrom": [10.5, 10.5, 29.0], "elements": "O O O O O Si Si Si Si O Si Si O O O O O O O O Si Si O O Si Si O O O O Si O O Si Si O O Si O O Si Si Si Si O Si O O O O O O Si Si O O O Si O O O O O Si O O O O O Si O O Hf O Hf Hf Hf Hf O O O O O O O O O O O Hf O O O O O O O O O O O O O O Hf Hf Hf O O O O O Hf Hf Hf O O O O O Hf Hf Hf Hf Hf Hf O Hf O Hf Hf O O O O O Hf Hf O O Hf O O O Sr O La Sr O La La La O O O O O O O Sr O Sr", "tags": "011010011110010011100101011000111100001111111011100001110000000000111001221111211121211221222121121212211212212121211212122122221122111121222112111111111111111111", "positions_angstrom": [[1.5, 6.109, 8.482], [8.162, 1.348, 11.951], [1.294, 3.96, 16.231], [9.453, 1.032, 5.155], [0.521, 2.559, 14.306], [4.208, 8.184, 6.16], [9.647, 2.476, 5.95], [9.423, 4.909, 10.889], [1.747, 2.583, 15.416], [3.244, 9.031, 9.79], [7.047, 4.372, 9.416], [3.072, 6.487, 8.348], [7.533, 4.379, 7.851], [9.602, 3.248, 10.639], [8.498, 3.562, 5.536], [2.8, 2.696, 7.474], [2.324, 1.564, 9.8], [1.783, 10.208, 11.494], [4.596, 8.434, 13.81], [9.347, 2.106, 7.513], [7.524, 4.675, 6.265], [8.455, 2.072, 10.516], [7.769, 8.031, 7.593], [2.807, 2.105, 12.321], [6.704, 9.218, 7.623], [0.228, 7.015, 8.839], [6.972, 7.175, 13.506], [3.265, 4.152, 5.39], [8.193, 6.123, 5.88], [9.105, 8.671, 5.353], [2.884, 0.964, 11.236], [5.482, 7.41, 11.406], [9.07, 0.81, 9.668], [4.942, 6.04, 10.735], [9.963, 10.041, 5.666], [0.976, 9.902, 5.147], [5.645, 8.907, 6.438], [2.952, 1.328, 8.338], [4.401, 0.32, 11.064], [1.853, 7.519, 11.761], [5.835, 8.168, 12.854], [1.911, 8.701, 10.71], [7.236, 0.469, 13.089], [7.113, 6.318, 14.894], [9.905, 5.935, 9.704], [2.338, 2.895, 5.917], [6.691, 9.558, 12.468], [3.566, 6.402, 9.893], [5.75, 5.287, 9.52], [3.351, 7.867, 7.513], [0.69, 3.065, 5.785], [9.98, 10.101, 7.288], [4.397, 5.188, 6.028], [4.567, 9.986, 9.644], [5.856, 9.191, 9.059], [10.218, 5.256, 12.206], [5.934, 4.643, 5.825], [2.359, 10.478, 5.762], [3.961, 5.355, 7.596], [3.424, 9.337, 5.34], [2.252, 0.192, 7.394], [2.692, 1.472, 5.167], [4.458, 0.77, 8.602], [8.807, 7.499, 6.486], [10.143, 7.243, 7.35], [4.354, 6.725, 5.413], [0.691, 8.386, 9.601], [7.13, 2.769, 9.844], [7.83, 5.056, 10.685], [9.003, 0.622, 8.07], [7.481, 0.161, 7.64], [6.745, 7.434, 16.054], [4.819, 5.825, 23.114], [5.969, 4.074, 23.539], [9.109, 9.316, 19.36], [6.378, 4.07, 18.308], [1.201, 7.555, 18.022], [1.186, 11.126, 18.09], [11.218, 4.083, 23.543], [7.67, 7.588, 19.771], [1.798, 7.357, 16.021], [4.957, 4.089, 19.716], [3.526, 4.081, 23.489], [8.729, 6.005, 15.001], [6.289, 5.825, 21.725], [1.649, 1.023, 16.005], [2.447, 4.107, 19.928], [6.288, 9.327, 21.722], [11.215, 11.082, 23.538], [6.345, 11.094, 18.276], [8.773, 11.081, 23.488], [8.815, 9.33, 21.531], [6.29, 2.328, 21.72], [7.719, 2.436, 17.77], [3.524, 11.078, 23.485], [10.182, 11.059, 19.536], [6.108, 5.0, 14.922], [3.568, 2.333, 21.53], [2.507, 5.73, 17.966], [3.566, 9.332, 21.526], [8.389, 0.235, 14.211], [5.966, 11.077, 23.535], [5.963, 7.575, 23.537], [10.47, 5.802, 17.845], [6.407, 7.56, 18.072], [2.154, 11.083, 22.012], [3.822, 2.325, 19.454], [8.817, 5.829, 21.533], [11.214, 7.58, 23.539], [2.467, 9.393, 17.836], [8.772, 7.584, 23.488], [4.95, 7.6, 19.54], [7.407, 4.077, 22.013], [9.045, 2.325, 19.375], [2.157, 4.084, 22.014], [2.412, 11.041, 19.832], [10.206, 7.602, 19.565], [8.818, 2.333, 21.532], [7.646, 11.137, 19.833], [8.776, 4.081, 23.49], [3.844, 5.844, 19.455], [4.816, 9.326, 23.111], [10.067, 9.33, 23.116], [9.084, 5.853, 19.394], [7.403, 7.577, 22.014], [10.07, 5.83, 23.117], [3.522, 7.582, 23.481], [4.822, 2.327, 23.114], [5.162, 5.761, 17.785], [1.154, 4.071, 18.311], [7.405, 11.078, 22.013], [1.038, 9.332, 21.726], [7.636, 4.018, 19.885], [10.394, 2.383, 17.81], [2.423, 7.592, 19.776], [7.688, 5.702, 17.94], [10.07, 2.332, 23.117], [3.794, 9.33, 19.374], [1.04, 2.336, 21.726], [3.568, 5.827, 21.528], [2.152, 7.581, 22.01], [10.148, 4.072, 19.704], [4.956, 11.047, 19.704], [1.038, 5.831, 21.724], [8.862, 8.917, 15.74], [2.423, 2.369, 18.078], [3.409, 5.55, 15.745], [3.071, 9.455, 15.388], [7.71, 9.416, 17.86], [11.049, 6.866, 13.864], [4.858, 3.256, 13.45], [10.567, 11.106, 13.228], [5.19, 9.413, 17.734], [6.085, 1.436, 13.61], [4.562, 4.887, 11.784], [2.373, 5.507, 13.815], [10.435, 9.284, 17.66], [10.827, 9.179, 14.166], [3.29, 2.968, 15.065], [2.106, 4.827, 11.547], [5.23, 2.316, 17.889], [9.302, 3.755, 15.814]]}, "run_times": ["melt and quench of 2 cells with the learned potential PET-MAD, 64 runs (162 atoms): 2,197 to 5,242 s each on 4 vCPUs (AMD EPYC, Intel Xeon).", "r²SCAN relaxation, 128 runs (162 atoms): 117 to 1,333 s each on 16 vCPUs (AMD EPYC, Intel Xeon).", "HSE06 single point, 4 runs (162 atoms): 443 to 691 s each on 16 vCPUs (AMD EPYC)."]}